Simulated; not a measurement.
{"formula": "Pd8In2Ga", "space_group": "Immm", "property": "plasma frequency and Fermi velocity", "method": {"name": "r²SCAN", "program": "The DFT code and BoltzTraP2 26.3.1", "known_error": "In our tests on 28 metals, its plasma frequencies missed the measured ones by 13% in the median and were mostly too high, most of all in the magnets Fe and FeSn, at 1.7 and 2.6 times the measured."}, "notes": ["BoltzTraP2 interpolated the bands from 484 irreducible k-points. The sums over the Fermi surface are at 300 K, without spin–orbit coupling. The plasma frequency is Drude's, unscreened. All electrons are taken to have one mean free path λ, which isn't calculated. Correlations that make electrons heavier are left out."], "values": {"plasma_frequency_eV": 4.83, "rms_fermi_velocity_1e5_m_per_s": 6.98, "resistivity_times_mean_free_path_1e-16_ohm_m2": 15.7, "lowest_plasma_frequency_eV": 4.24, "highest_plasma_frequency_eV": 5.31, "resistivity_times_mean_free_path_along_best_axis_1e-16_ohm_m2": 13.8, "resistivity_times_mean_free_path_along_worst_axis_1e-16_ohm_m2": 20.2}, "structure": {"cell": {"a": 4.515, "b": 5.925, "c": 13.305}, "sites": [["Pd", "4g", 0, 0.2548, 0], ["Pd", "4i", 0, 0, 0.1752], ["Pd", "8l", 0, 0.2402, 0.3579], ["In", "4j", 0.5, 0, 0.3171], ["Ga", "2b", 0, 0.5, 0.5]], "relaxed_in": "r²SCAN", "starting_structure": "a calculated one from the Alexandria database"}, "ground_state": {"method": "r²SCAN", "program": "dft", "energy_above_hull_meV_per_atom": 72, "magnetic_order": "none"}, "notes_on_the_results": {"notes": ["The plasma frequency is 5.31 eV along c, 4.88 along a and 4.24 along b, with a root mean square of 4.83. On their own k-mesh, these sums have 0.30 states per eV and atom at the Fermi level.", "The resistivity times λ is 13.8 × 10⁻¹⁶ Ω m² along c, 14.6 along a and 20.2 along b, with a harmonic mean of 15.7."]}, "run_times": {"this_property": ["r²SCAN single point with band energies, 5 runs (11 atoms, 243 k-points): from 10 s (bands at 79 k-points) to 50 s (bands at 320 k-points) on 16 vCPUs, summing to 2.0 min.", "BoltzTraP2, band interpolation and Boltzmann transport, 3 runs (11 atoms, 6 bands): from 10 s (79 irreducible k-points) to 12 s (484 irreducible k-points) on 4 vCPUs (AMD EPYC), summing to 34 s.", "Together these used 35 vCPU-minutes."]}}